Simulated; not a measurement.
{"formula": "Mg4Te3Se", "space_group": "P-4m2", "property": "Seebeck coefficient against doping and temperature", "of": {"carriers": "electrons"}, "method": {"name": "Boltzmann equation at a constant relaxation time, on HSE06's bands with spin–orbit coupling, as our own script fitted them to its levels and r²SCAN's", "program": "The DFT code and BoltzTraP2 26.3.1", "known_error": "In our only tests with gaps over 1 eV in r²SCAN, on three oxides and TiCoSb, whose gaps reach 2.2 eV, it fell short of all 14 measured coefficients, typically by a third. Our checks add no k-points between the lines that a note describes, so a value can occasionally be off by several times what they show, above all where many bands cross near an edge, as in a supercell."}, "notes": ["Each mass is that of one parabolic band with as many electrons and the same conductivity or Seebeck coefficient.", "The values without an axis are for grains of all orientations side by side.", "While one sign of carrier conducts, the coefficient depends on how the relaxation time changes with energy, and not on its length. The second set of values has scattering in proportion to the density of states, which in doped crystals missed measurements by more, nearly always falling short, and sometimes had the wrong sign.", "Doping only moves the Fermi level in the static crystal's bands, which is crude at 10²¹ per cm³. Phonon drag and polarons are left out, and whether the crystal can be so doped or so heated isn't calculated.", "The remaining notes are on the crystal's structure and ground state.", "The gap in r²SCAN+rVV10 is typically 20 to 30% too narrow, by our tests.", "With spin–orbit coupling a gap in r²SCAN+rVV10 is usually too narrow, so it needn't be nearer the real one than the gap without."], "caution": "Some of these results are doubtful; see the notes after them.", "structure": {"cell": {"a": 4.476, "c": 12.533}, "sites": [["Mg", "2g", 0, 0.5, 0.1314], ["Mg", "2g", 0, 0.5, 0.6074], ["Te", "1a", 0, 0, 0], ["Te", "2f", 0.5, 0.5, 0.2623], ["Se", "1d", 0, 0, 0.5]], "relaxed_in": "r²SCAN+rVV10", "starting_structure": "a calculated one from the Materials Project"}, "values": {"net_doping_per_cm3": [1e+18, 1e+19, 1e+20, 1e+21], "seebeck_coefficient_microvolt_per_K": {"300 K": [-302, -127, -34, null], "600 K": [-394, -205, -72, null], "900 K": [-453, -260, -110, null]}, "seebeck_coefficient_with_scattering_by_density_of_states_microvolt_per_K": {"300 K": [-254, -88, -10, null], "600 K": [-339, -153, -21, null], "900 K": [-389, -197, -39, null]}, "seebeck_coefficient_by_axis_microvolt_per_K": {"a": {"300 K": [-302, -128, -36, null], "600 K": [-395, -206, -75, null], "900 K": [-456, -264, -116, null]}, "c": {"300 K": [-301, -126, -32, null], "600 K": [-391, -202, -65, null], "900 K": [-447, -254, -99, null]}}, "conductivity_over_relaxation_time_1e18_per_ohm_m_s": {"300 K": [0.12, 1.2, 9.0, null], "600 K": [0.11, 1.1, 8.7, null], "900 K": [0.1, 1.0, 8.2, null]}, "conductivity_over_relaxation_time_by_axis_1e18_per_ohm_m_s": {"a": {"300 K": [0.12, 1.1, 9.1, null], "600 K": [0.11, 1.1, 8.9, null], "900 K": [0.1, 1.0, 8.5, null]}, "c": {"300 K": [0.12, 1.2, 8.8, null], "600 K": [0.11, 1.1, 8.4, null], "900 K": [0.1, 0.99, 7.7, null]}}, "fermi_level_above_the_conduction_band_bottom_eV": {"300 K": [-0.02, 0.07, 0.3, null], "600 K": [-0.1, 0.03, 0.29, null], "900 K": [-0.21, -0.02, 0.26, null]}, "conductivity_mass_in_electron_masses": {"300 K": [0.23, 0.24, 0.31, null], "600 K": [0.25, 0.26, 0.32, null], "900 K": [0.28, 0.28, 0.34, null]}, "seebeck_mass_in_electron_masses": {"300 K": [0.22, 0.23, 0.25, null], "600 K": [0.23, 0.23, 0.27, null], "900 K": [0.24, 0.25, 0.29, null]}, "highest_power_factor_over_relaxation_time_1e10_W_per_m_K2_s": {"300 K": 1.9, "600 K": 5.7, "900 K": 14}, "doping_at_that_power_factor_per_cm3": {"300 K": 9e+18, "600 K": 3e+20, "900 K": 4e+20}, "seebeck_coefficient_at_that_power_factor_microvolt_per_K": {"300 K": -135, "600 K": -52, "900 K": -79}, "with_a_coefficient_of_at_least_100_microvolt_per_K": {"highest_power_factor_over_relaxation_time_1e10_W_per_m_K2_s": {"600 K": 5.1, "900 K": 10}, "doping_at_that_power_factor_per_cm3": {"600 K": 3e+19, "900 K": 1e+20}, "seebeck_coefficient_at_that_power_factor_microvolt_per_K": {"600 K": -135, "900 K": -100}}, "gap_of_these_bands_eV": 2.79}, "ground_state": {"method": "r²SCAN+rVV10", "program": "dft", "energy_above_hull_meV_per_atom": 19, "magnetic_order": "none"}, "notes_on_the_results": {"notes": ["The bands are r²SCAN's, corrected by a fit to HSE06's own levels at 40 k-points. Near the edges the fit misses a point that is left out of it by about 1 meV, on average.", "The bands have a gap of 2.79 eV, against a gap of 2.58 eV in r²SCAN with spin–orbit coupling.", "The sums count the calculated bands' states within 1.2 eV of the band edges, with BoltzTraP2's limit on the Fermi function's argument (fd._FD_XMAX) set to 60. For the second set, our script finds the mean squared velocity at each energy in bins of 0.005 meV, on up to eight randomly shifted k-meshes.", "BoltzTraP2 interpolated the bands from 349 k-points that symmetry leaves distinct, and misses further points near the edges by about 1 meV. The crystal's lattice planes lie up to 12.5 Å apart, so each k-point near a band edge was put on a line of 16 across the zone, at right angles to those planes. As a check, the sums were repeated with lines of half as many, and with a Fourier series that is smoother from one line to the next, each time with other random shifts. That changes the given tables of Seebeck coefficients and conductivities by 1% or less, with a coefficient's size taken as at least 86 μV/K and at most 500.", "A null Seebeck coefficient at one doping is where the Fermi level would lie over 0.5 eV beyond the gap, which wasn't calculated.", "The highest power factor is sought among the dopings of 10¹⁷ to 10²¹ per cm³ that give the coefficient the carriers' own sign, and leave the Fermi level within 0.5 eV of the gap. At 600 and 900 K it is still rising at one of those limits. At 600 and 900 K its coefficient is under 100 μV/K in size, so the carriers' own conduction of heat would leave a poor thermoelectric."]}, "run_times": {"this_property": ["r²SCAN single point, 2 runs (8 atoms): 9 s (144 k-points) and 26 s (36 k-points) on 4 vCPUs (AMD EPYC).", "r²SCAN single point with band energies, 2 runs (8 atoms, 36 k-points): 6 s (bands at 3 k-points) and 9 s (bands at 42 k-points) on 4 vCPUs (AMD EPYC).", "r²SCAN+SOC single point with band energies, 5 runs (8 atoms, 36 k-points): from 18 s (bands at 29 k-points) to 2.5 min (bands at 131 k-points) on 16 vCPUs, summing to 4.6 min.", "r²SCAN+SOC single point with band energies (8 atoms, 36 k-points, bands at 6 k-points): 18 s on 4 vCPUs (Intel Xeon 6975P-C).", "Gaussian-process model of a hybrid's correction to the bands, 3 runs: 1 to 2 s each on 4 vCPUs (Intel Xeon), summing to 4 s.", "HSE06+SOC single point with band energies, 2 runs (8 atoms, 16 k-points, light settings): 3.6 min (bands at 19 k-points) and 9.5 min (bands at 15 k-points) on 16 vCPUs (AMD EPYC).", "BoltzTraP2, band interpolation and Boltzmann transport, 3 runs (8 atoms, 16 bands): from 17 s to 24 s (both of those: 349 irreducible k-points) on 4 vCPUs (AMD EPYC), summing to 60 s.", "Together these used 4.9 vCPU-hours."]}}